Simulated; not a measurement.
{"material": "amorphous Si₃₅Al₃₁B₂₀P₁₄ oxide", "nominal_atomic_percent": {"Al": 11.01, "B": 7.1, "O": 64.48, "P": 4.97, "Si": 12.43}, "how_its_cells_were_made": "The learned potential PET-MAD-S 1.6 cooled 6 melts of about 101 atoms (starting temperature 3900 to 4400 K) at 110 to 120 K/ps, with its pressure corrected to DFT's, to 45% of their starting temperature, and then to 300 K in a few ps. VASP, in r²SCAN+rVV10 without spin, then relaxed each glass's atoms and volume at 0 K. Springs kept the hot anions from pairing. So fast a quench leaves more disorder than a real glass has, and the composition may really crystallise or unmix.", "cell": "Number 4 of 6. One cell's values scatter about the glass's.", "atoms_in_the_cell": {"Al": 12, "B": 7, "O": 65, "P": 5, "Si": 12}, "structure": {"method": "A learned potential's quench, last relaxed in r²SCAN+rVV10 by our DFT code.", "cubic_cell_side_angstrom": 11.015, "positions_angstrom": {"Al": [[0.17, 2.45, 3.59], [7.3, 10.44, 10.4], [2.32, 7.65, 7.05], [7.09, 5.23, 2.29], [3.0, 2.23, 7.8], [3.95, 6.26, 4.83], [9.59, 3.91, 8.61], [0.96, 6.31, 0.77], [3.25, 2.16, 0.4], [8.13, 8.38, 8.15], [2.25, 8.31, 3.2], [6.9, 10.77, 3.63]], "B": [[10.16, 4.63, 2.18], [1.84, 6.49, 9.35], [3.71, 10.1, 4.79], [1.22, 6.39, 4.79], [8.33, 8.18, 5.4], [3.47, 6.6, 1.94], [8.24, 10.5, 6.02]], "O": [[9.7, 7.69, 8.53], [9.0, 10.76, 10.8], [2.54, 6.41, 8.23], [10.52, 2.73, 5.43], [2.37, 6.6, 5.61], [9.26, 0.36, 6.19], [0.66, 8.33, 7.15], [2.78, 3.13, 6.29], [9.97, 3.49, 2.86], [3.71, 4.58, 4.44], [6.27, 9.21, 3.16], [0.59, 5.2, 4.98], [6.78, 4.75, 6.46], [5.04, 6.71, 6.1], [2.27, 7.2, 1.59], [5.68, 5.56, 9.98], [1.03, 7.73, 9.52], [4.63, 2.21, 8.36], [3.68, 1.77, 2.08], [7.04, 6.85, 8.12], [9.06, 4.88, 5.23], [1.69, 2.8, 8.79], [8.49, 10.69, 2.96], [5.95, 1.15, 3.08], [6.37, 0.88, 10.13], [0.43, 0.89, 2.91], [9.16, 2.48, 7.73], [10.51, 7.23, 0.52], [0.95, 7.28, 3.86], [1.49, 2.45, 0.26], [2.65, 0.49, 7.46], [4.86, 10.66, 8.37], [7.12, 10.7, 5.36], [2.14, 9.82, 2.33], [1.74, 5.66, 10.38], [1.84, 2.97, 3.96], [10.98, 1.25, 9.63], [10.85, 9.83, 9.05], [10.76, 9.38, 2.62], [2.94, 9.02, 4.74], [4.34, 10.56, 5.94], [6.5, 9.31, 0.53], [4.09, 3.56, 10.91], [3.95, 10.88, 3.67], [6.36, 4.27, 1.09], [7.98, 6.82, 10.66], [7.56, 7.12, 5.62], [3.79, 7.04, 3.24], [0.33, 5.07, 1.8], [6.86, 4.56, 3.85], [10.66, 3.63, 9.99], [7.41, 9.63, 8.9], [0.53, 10.67, 0.5], [9.02, 8.4, 4.28], [3.7, 0.86, 10.4], [4.18, 5.78, 1.18], [6.51, 6.86, 2.01], [4.18, 2.19, 4.49], [8.93, 5.5, 1.85], [7.89, 2.55, 5.38], [10.56, 4.73, 7.4], [8.46, 9.11, 6.47], [3.25, 9.02, 7.57], [8.51, 8.27, 1.79], [8.16, 4.69, 9.18]], "P": [[4.45, 1.25, 3.24], [0.73, 2.56, 9.95], [3.05, 3.27, 4.81], [0.05, 8.39, 8.56], [3.73, 10.43, 7.38]], "Si": [[6.69, 8.43, 1.83], [9.16, 1.98, 6.24], [6.51, 6.33, 6.58], [10.48, 4.45, 5.84], [10.5, 10.86, 10.33], [5.06, 4.74, 0.27], [9.23, 9.29, 2.94], [4.97, 1.01, 9.4], [0.76, 10.55, 2.1], [7.2, 5.86, 9.58], [7.61, 4.14, 5.17], [9.03, 6.92, 0.88]]}}, "density": {"method": "The volume that VASP's r²SCAN+rVV10 gave after the learned potential's quench.", "known_error": "It was 4% from the measured density (root mean square) in 45 oxide glasses and dense films.", "g_per_cm3": 2.4}, "thermal_conductivity": {"method": "Calculated by the harmonic theory of Allen and Feldman, in r²SCAN+rVV10 without spin, by our plane-wave PAW DFT code. That relaxed the cell's atoms again at its volume, to 0.003 eV/Å, and found its force constants by perturbation theory, at 500 eV and Γ. They were interpolated to 4×4×4 wavevectors, with the long-ranged forces of the Born charges. A mode's diffusivity sums its couplings to the others by the heat flux, and we gave that sum's delta function a Gaussian's standard deviation of 1.6 meV, which is four spacings of the lower half of the modes. The modes have Bose–Einstein statistics, and the structure is frozen at every temperature. Anharmonicity, the long free paths of sound waves, any electrons' heat and a film's interfaces are left out.", "known_error": "It usually reads low, and it failed its check on films. For about 55 bulk oxide glasses at room temperature, it gave a median 0.8 of the measured value, and 0.65 to 1.1 for eight in ten. About a quarter of those were measured as diffusivities, which we multiplied by our own heat capacities. For 19 oxide and nitride films the median was 0.8 too, but that range was 0.5 to 1.6, and it predicted the changes between one laboratory's films no better than assuming none. In–Zn and In–Ga–Zn oxides read 0.45 to 0.75, and no oxide of Hf or Zr could be checked. Other temperatures are nearly unchecked, and the cold values can be much lower still, as Si₃N₄'s was at 100 K.", "at_300_k_w_per_m_k": 0.823, "along_x_y_and_z_at_300_k_w_per_m_k": [0.765, 0.786, 0.918], "by_temperature_w_per_m_k": {"100 K": 0.415, "150 K": 0.571, "200 K": 0.681, "250 K": 0.762, "300 K": 0.823, "400 K": 0.908, "500 K": 0.962, "600 K": 0.998}}, "dielectric_response": {"method": "Perturbation theory in r²SCAN+rVV10 by our DFT code, on a shifted 2×2×2 mesh, with the ions' part from the harmonic modes at Γ. One soft mode can dominate that part in a cell.", "known_error": "These weren't themselves checked against measurements. In 356 oxide cells both constants were a median 2% above those of a method in VASP, whose static constant erred by about 25% against measured oxides. That one was 1.6 to 1.8 times too high for five of nine films with much La or Zr, and only 0.4 to 0.6 of the four highest measured constants, those of Nb₂O₅, SrTa₂O₆, LaLuO₃ and a bismuth borate.", "electronic_dielectric_constant": 2.31, "static_dielectric_constant": 4.57, "mean_born_charges_e": {"Al": 2.75, "B": 2.16, "O": -1.6, "P": 3.56, "Si": 3.15}}, "run_times": ["r²SCAN+rVV10 relaxation, perturbation theory with a field and Allen–Feldman sums in our DFT code (101 atoms): 571 s on 16 vCPUs (AMD EPYC)."]}